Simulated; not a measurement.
{"formula": "Ba2AmTiO6", "space_group": "Fm-3m", "property": "magnetic ground state among collinear orders", "method": {"name": "r²SCAN", "program": "dft", "known_error": "On compounds of Ce, Yb and the actinides in our tests, it told rightly whether a magnet has a net moment or is an antiferromagnet in 29 of 41, and gave moments to 30 of 43 that have no magnetic order."}, "notes": ["The moments are spins alone, and a site's is that within a sphere whose radius is about 0.4 of its atom's shortest bond.", "The values with spin–orbit coupling rest on a further run, with no atom moved and the spins started along c. All the others leave it out.", "Nearly all the compounds of Am from which the hull is built are copies of like elements' compounds, so a missing competing phase is likelier than usual.", "A partly filled 5f shell has several states in r²SCAN, and a calculation can end in one that is up to 0.1 eV per atom above the lowest, with another gap and another ranking of the magnetic orders. In our tests against measurement, r²SCAN bound trivalent americium too weakly, by about 0.8 eV for each Am atom, and tetravalent by 0.4. So it can make americium divalent where it really isn't.", "The moments on americium are the spins alone, without the orbital moment, which opposes the spin and is usually as large or larger. The real moments on americium, and their order, may be quite different, or they may vanish.", "r²SCAN puts the filled 5f levels of americium too high and the empty ones too low, so the real gap may be much wider than r²SCAN's, as it was by 1.5 to 2 eV in our tests of three dioxides."], "caution": "Some of these results are doubtful; see the notes after them.", "structure": {"cell": {"a": 8.375}, "sites": [["Ba", "8c", 0.25, 0.25, 0.25], ["Am", "4a", 0, 0, 0], ["Ti", "4b", 0.5, 0.5, 0.5], ["O", "24e", 0.2638, 0, 0]], "relaxed_in": "r²SCAN", "starting_structure": "a guess, made by putting other elements into another crystal's structure, with its cell estimated from like compounds, by learned potentials and a fit to DFT's volumes"}, "values": {"magnetic_order": "antiferromagnetic", "kind_of_order_is_decided_in_this_method": true, "net_moment_μB_per_formula_unit": 0.0, "site_moments_μB": {"Am": [4.52, -4.52], "O": [0.03, -0.03, 0.0]}, "with_spin_orbit": {"sizes_of_spin_moments_μB": {"Am": 4.32}}, "without_it_on_the_same_k_points": {"sizes_of_spin_moments_μB": {"Am": 4.52}}, "list_of_orders_from_another_structure_or_filling": [{"order": "the ground state's order (spins opposed in half of the Am–Am pairs at 5.88 Å and half at 5.94 Å)", "energy_meV_per_magnetic_atom": -4.6}, {"order": "parallel spins", "energy_meV_per_magnetic_atom": 0}, {"order": "spins opposed in none of the Am–Am pairs at 5.88 Å and all at 5.94 Å", "energy_meV_per_magnetic_atom": 0.3}, {"order": "spins opposed in all of the Am–Am pairs at 5.88 Å and half at 5.94 Å", "energy_meV_per_magnetic_atom": 1.0}]}, "ground_state": {"method": "r²SCAN", "program": "dft", "energy_above_hull_meV_per_atom": 25}, "notes_on_the_results": {"notes": ["By their coarse meshes of k-points, the list's energies can be several meV off.", "The runs in the list of orders had another structure, spin state or filling of the orbitals than the ground state, so their energies don't measure the coupling of its spins.", "Spins are opposed in half of the Am–Am pairs at 5.92 Å and in all at 8.38 Å. The spins form alternating (111) layers, 4.8 Å apart.", "This is the lowest state found from 11 collinear starts. The list's distances and energies, per Am, are from rougher runs with fewer k-points, on one structure close to the final one. With the two compared states relaxed and with the full k-points, this state lies 4.6 meV per Am below parallel spins.", "Parallel spins gain 264 meV per Am on leaving the crystal's symmetry, under which the electrons share a degenerate level's orbitals equally. That comes from filling some of those orbitals rather than others, together with the distortion, and mostly from the filling if the atoms hardly move. The comparison of the orders allows for it.", "Spin–orbit coupling, which the search of orders leaves out, splits an f shell's levels by itself, so the real crystal may gain nothing by distorting.", "A distortion to a lower symmetry strains the crystal by up to 1.4% and shifts atoms by up to 0.04 Å, which is averaged out in the structure that is given. Before that averaging, Am has 6 O (4 at 2.17 and 2 at 2.28 Å)."]}}